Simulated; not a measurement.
{"formula": "Ag10Si3S11", "space_group": "P-1", "property": "point defect", "of": {"defect": "P on Si's site", "site": ["Si", "2i", 0.4845, 0.2094, 0.4604]}, "method": {"name": "DD-RSH-CAM supercell at one k-point, with the atoms held where r²SCAN left them after a search in PBEsol, and corrected for its size", "program": "VASP 6.6.1, with our DFT code for the band gap and the permittivities, and pydefect 0.10.1 for the correction", "known_error": "Seventeen donors' levels were 0.19 eV from measured ones on average, but the six deeper than 0.1 eV were 0.4 off and the worst 1.7."}, "notes": ["Only the nearest neighbours are listed, so longer bonds may be left out.", "The remaining notes are on the crystal's structure and ground state.", "r²SCAN puts Cu's and Ag's filled d levels too high, so such a compound's gap is typically 0.6 to 1.1 eV too narrow, and can close."], "caution": "Some of these results are doubtful; see the notes after them.", "structure": {"cell": {"a": 6.433, "b": 12.389, "c": 13.569, "alpha": 68.7, "beta": 80.06, "gamma": 79.15}, "sites": [["Ag", "2i", 0.0087, 0.2668, 0.3129], ["Ag", "2i", 0.0588, 0.687, 0.4706], ["Ag", "2i", 0.1143, 0.9625, 0.6534], ["Ag", "2i", 0.2051, 0.5852, 0.0357], ["Ag", "2i", 0.2349, 0.4007, 0.8316], ["Ag", "2i", 0.2864, 0.8375, 0.1225], ["Ag", "2i", 0.2851, 0.3615, 0.6297], ["Ag", "2i", 0.3278, 0.0234, 0.9009], ["Ag", "2i", 0.3916, 0.9674, 0.2989], ["Ag", "2i", 0.3367, 0.7308, 0.8108], ["Si", "2i", 0.1938, 0.1793, 0.0639], ["Si", "2i", 0.3024, 0.5137, 0.3021], ["Si", "2i", 0.4845, 0.2094, 0.4604], ["S", "2i", 0.0168, 0.5258, 0.6647], ["S", "2i", 0.0312, 0.3285, 0.1049], ["S", "2i", 0.1053, 0.0175, 0.1782], ["S", "2i", 0.1111, 0.2021, 0.911], ["S", "2i", 0.1945, 0.8639, 0.5141], ["S", "2i", 0.285, 0.1564, 0.609], ["S", "2i", 0.3232, 0.6796, 0.3084], ["S", "2i", 0.3954, 0.1718, 0.3365], ["S", "2i", 0.4704, 0.4962, 0.1577], ["S", "2i", 0.4705, 0.8186, 0.9456], ["S", "2i", 0.4819, 0.3963, 0.4295]], "relaxed_in": "r²SCAN", "starting_structure": "a calculated one from the Materials Project"}, "values": {"host_band_gap_eV": 2.42, "stable_charges": null, "transition_levels": [{"charges": "+1/-1", "above_valence_band_eV": null, "below_conduction_band_eV": null}]}, "ground_state": {"method": "r²SCAN", "program": "our DFT code", "energy_above_hull_meV_per_atom": 0, "magnetic_order": "none"}, "notes_on_the_results": {"notes": ["Charges from +1 to −1 were calculated, in a supercell of 96 atoms whose images lie 12.8 Å apart. There, at one mean-value k-point, away from Γ, VASP relaxed 14 defect structures with PBEsol, and then, with r²SCAN, the best at each charge that the defect held. A relaxation stops, often at its first step in the second functional, once it is predicted to gain under 4 meV more in the first or 8 meV in the second, and that gain is counted. One that runs out of steps may have up to 50 meV left. The size correction (after Kumagai and Oba) uses a static permittivity of 11.3 to 14.7 by axis. Of three sites it is on the one that is lowest at a charge of +1, by 0.01 and 0.12 eV in PBEsol. Its other charges were started only there, and on another site its levels may differ.", "VASP then ran DD-RSH-CAM on two of the defect's structures and on the perfect cell, with the atoms held. Those are the states that were stable in r²SCAN or might become so, and the hybrid hasn't tested any other charge. The valence-band top is the perfect cell's highest level, moved by r²SCAN's step from its k-point to the true top, and the gap of 2.4 eV is DD-RSH-CAM's by our DFT code. DD-RSH-CAM's share of exact exchange falls from 100% at short range to 15% at long range, which is the inverse of the crystal's electronic permittivity, and is half way between at 0.4 Å.", "As the Fermi level rises through the gap, the defect's charge seems to go from +1 to −1. (+1/−1) isn't settled: at a charge of 0, the search for a trapped electron found only one that has at most a quarter of its orbital on any one atom, and whose depth this method can't give. Such a carrier can still be a small polaron that one atom shares with its neighbours. By r²SCAN or r²SCAN+rVV10, with the self-interaction taken out, most that we examined had over two thirds of their orbital on seven atoms. Whatever that state's energy, the charges +1 and −1 cross 1.75 eV above the valence-band top and 0.66 eV below the conduction-band bottom, so the donor level is at least that deep. The charge of −1 may not be stable at all, since the state at a charge of 0 may lie lower.", "Counting from the valence-band top, the study from r²SCAN's energies, in HSE06's gap of 2.0 eV, has (+1/−1) unsettled at 1.36 eV.", "At a charge of +1, it has 4 S at 2.01 to 2.14 Å, where Si had 4 S at 2.09 to 2.19 Å. At a charge of −1, it has 3 S at 2.04 to 2.17 Å and 1 Ag at 2.44 Å, where Si had 4 S at 2.09 to 2.19 Å (of which 1 S is now 4.12 Å away), and lies 1.3 Å off the site, and 2 Ag atoms have moved 0.9 to 1.1 Å off their sites.", "The remaining notes are on the crystal's structure and ground state.", "The crystal's relaxation moved far from the starting structure."]}, "run_times": {"this_property": ["Our DFT code, r²SCAN DFPT permittivity and Born charges with their ground state (48 atoms, 24 k-points, further k-points of its own for the field's response): 11 min on 16 vCPUs (Intel Xeon).", "Our DFT code, RPA@r²SCAN dielectric matrix at one q-point with its ground state (48 atoms, 2 k-points, 4,101 empty bands, 100 eV screening cutoff): 14 min on 16 vCPUs (Intel Xeon).", "Our DFT code, DD-RSH-CAM single point (48 atoms, 6 k-points): 4.3 min on 32 vCPUs (Intel Xeon).", "Our DFT code, DD-RSH-CAM's screened stand-in single point with band energies (48 atoms, 6 k-points, bands at 1 k-point): 5.6 min on 32 vCPUs (Intel Xeon).", "Our DFT code, r²SCAN single point (48 atoms, 12 k-points): 7 s on 16 vCPUs (AMD EPYC).", "Our DFT code, HSE06 single point with band energies (48 atoms, 6 k-points, bands at 1 k-point): 4.8 min on 32 vCPUs (Intel Xeon).", "Our DFT code, r²SCAN single point with band energies (48 atoms, 30 k-points, bands at 4 k-points): 61 s on 16 vCPUs (Intel Xeon).", "Our DFT code, r²SCAN DFPT Γ-point phonons, permittivity and Born charges with their ground state (48 atoms, 24 k-points, further k-points of its own for the field's response): 38 min on 16 vCPUs (Intel Xeon).", "Our DFT code, r²SCAN DFPT Γ-point phonons with their ground state (48 atoms, 72 k-points): 70 min on 16 vCPUs (Intel Xeon).", "pydefect, finite-size charge corrections, 18 runs: 2 to 3 s each on 4 vCPUs, summing to 39 s.", "Its runs, timed or not, include those on the perfect crystal, and the semilocal search for the defect's structures."]}}